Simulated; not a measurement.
{"formula": "DyCuOSe", "space_group": "P4/nmm", "property": "phonon spectrum", "method": {"name": "harmonic phonons by finite displacements in r²SCAN", "program": "Our DFT code for the forces and phonopy 4.13 for the interpolation, with our own scripts for the force constants and sums", "known_error": "In our tests of r²SCAN on insulators without moments, the highest optical frequency at Γ, without any longitudinal shift, was typically 1.3% from the measured one (91 crystals) and the entropy at 298 K 1.2% (62), with nine in ten within about 6 and 4%, but one soft polar mode was 30% too low."}, "notes": ["The force constants are from frozen waves at 10 distinct wavevectors, on a superlattice that is at least 15 Å across.", "The LO–TO splitting is from Born charges and ε∞ found by perturbation theory in our DFT code with r²SCAN.", "The optical frequencies at Γ are without the shift of the longitudinal modes.", "The sums over the modes are given whether or not the crystal survives to each temperature, and leave out anharmonicity and thermal expansion.", "The sums also lack the part of the 4f electrons that are held in the core.", "An instability between the calculated wavevectors could be missed, as could a weak one to a uniform strain.", "The Debye temperature is that of a Debye spectrum with the same mean frequency, and can lie far from the usual one, which rests on the sound waves.", "The dispersion's lines are in the reciprocal axes of the conventional cell, and run from Γ up to the wave that doubles the primitive cell. A point with * is interpolated, which is least sure for the lowest branches, and can make a real mode imaginary. At ζ = 0 the longitudinal modes have their shift for that direction.", "Our tests of these vibrations against measurement had no crystal with a partly filled 4f shell in the core.", "The remaining notes are on the crystal's structure and ground state.", "Dy is calculated as trivalent, with its 4f electrons held in the core, so their moment and levels are left out. Its PAW file is pslibrary's, regenerated with an added f projector that was set by agreement with VASP.", "r²SCAN puts Cu's and Ag's filled d levels too high, so such a compound's gap is typically 0.6 to 1.1 eV too narrow, and can close."], "structure": {"origin_choice": 2, "cell": {"a": 3.861, "c": 8.726}, "sites": [["Dy", "2c", 0.25, 0.25, 0.3716], ["Cu", "2a", 0.75, 0.25, 0], ["O", "2b", 0.75, 0.25, 0.5], ["Se", "2c", 0.25, 0.25, 0.8177]], "relaxed_in": "r²SCAN", "starting_structure": "a calculated one from the Materials Project"}, "values": {"has_imaginary_modes": false, "highest_frequency_cm-1": 607, "optical_frequencies_at_gamma_cm-1": [52, 52, 75, 75, 90, 94, 108, 108, 121, 121, 155, 155, 159, 173, 195, 375, 375, 376, 485, 539, 539], "highest_longitudinal_frequency_at_gamma_cm-1": 574, "frequencies_at_zone_boundary_cm-1": {"Z": [28, 28, 41, 41, 62, 71, 81, 81, 94, 106, 106, 120, 120, 154, 154, 172, 189, 195, 375, 375, 375, 539, 539, 574], "X": [57, 57, 65, 65, 85, 85, 93, 93, 102, 102, 131, 131, 164, 164, 182, 182, 189, 189, 396, 396, 469, 469, 530, 530], "R": [57, 57, 69, 69, 83, 83, 87, 87, 102, 102, 131, 131, 164, 164, 183, 183, 187, 187, 394, 394, 468, 468, 532, 532], "M": [60, 60, 73, 73, 82, 82, 109, 109, 122, 122, 169, 169, 173, 173, 184, 184, 197, 197, 349, 349, 355, 355, 607, 607], "A": [61, 61, 73, 73, 81, 81, 111, 111, 122, 122, 170, 170, 172, 172, 185, 185, 196, 196, 349, 349, 356, 356, 606, 606]}, "dispersion_cm-1": {"(ζ, 0, 0)": {"ζ = 0": [0, 0, 0, 52, 55, 75, 75, 90, 94, 108, 121, 121, 140, 155, 155, 159, 173, 195, 375, 376, 459, 485, 539, 539], "ζ = 1/8*": [21, 26, 49, 59, 62, 74, 75, 90, 91, 110, 120, 131, 146, 153, 157, 164, 174, 190, 376, 383, 469, 472, 534, 543], "ζ = 1/4*": [39, 44, 63, 70, 71, 75, 85, 91, 94, 115, 116, 148, 150, 154, 166, 173, 177, 183, 375, 405, 446, 489, 520, 546], "ζ = 3/8*": [48, 64, 66, 66, 70, 83, 90, 91, 105, 110, 122, 140, 160, 161, 180, 181, 181, 185, 381, 419, 436, 498, 511, 542], "ζ = 1/2": [57, 57, 65, 65, 85, 85, 93, 93, 102, 102, 131, 131, 164, 164, 182, 182, 189, 189, 396, 396, 469, 469, 530, 530]}, "(ζ, ζ, 0)": {"ζ = 0": [0, 0, 0, 52, 55, 75, 75, 90, 94, 108, 121, 121, 140, 155, 155, 159, 173, 195, 375, 376, 459, 485, 539, 539], "ζ = 1/8*": [29, 40, 55, 58, 71, 76, 80, 81, 89, 125, 127, 133, 146, 156, 157, 166, 175, 187, 366, 378, 462, 491, 520, 554], "ζ = 1/4": [58, 63, 64, 71, 73, 82, 82, 86, 107, 132, 147, 155, 161, 162, 165, 177, 181, 185, 352, 376, 419, 464, 550, 578], "ζ = 3/8*": [61, 62, 73, 76, 79, 81, 94, 100, 118, 129, 164, 166, 169, 171, 182, 183, 187, 193, 346, 366, 375, 389, 593, 599], "ζ = 1/2": [60, 60, 73, 73, 82, 82, 109, 109, 122, 122, 169, 169, 173, 173, 184, 184, 197, 197, 349, 349, 355, 355, 607, 607]}, "(0, 0, ζ)": {"ζ = 0": [0, 0, 0, 52, 52, 75, 75, 94, 96, 108, 108, 121, 121, 155, 155, 173, 187, 195, 375, 375, 376, 539, 539, 574], "ζ = 1/8*": [8, 8, 18, 51, 51, 76, 76, 94, 94, 107, 107, 121, 121, 155, 155, 173, 188, 195, 375, 375, 376, 539, 539, 574], "ζ = 1/4*": [17, 17, 36, 48, 48, 78, 78, 88, 94, 107, 107, 120, 120, 155, 155, 172, 188, 195, 375, 375, 376, 539, 539, 574], "ζ = 3/8*": [24, 24, 43, 43, 52, 79, 80, 80, 94, 106, 106, 120, 120, 154, 154, 172, 189, 195, 375, 375, 375, 539, 539, 574], "ζ = 1/2": [28, 28, 41, 41, 62, 71, 81, 81, 94, 106, 106, 120, 120, 154, 154, 172, 189, 195, 375, 375, 375, 539, 539, 574]}}, "density_of_states": {"bin_width_cm-1": 40, "percent_of_modes": [1, 21, 18, 13, 23, 0, 0, 0, 2, 8, 3, 2, 2, 4, 3, 0]}, "mean_frequency_cm-1": 203, "mean_frequency_by_element_cm-1": {"Dy": 131, "Cu": 93, "O": 447, "Se": 141}, "debye_temperature_of_the_mean_frequency_K": 390, "widest_gap_cm-1": 149, "branch_groups": [{"branches": 18, "range_cm-1": [0, 197], "kinetic_energy_percent": {"Cu": 33, "Se": 33, "Dy": 33}}, {"branches": 6, "range_cm-1": [346, 607], "kinetic_energy_percent": {"O": 97}}], "zero_point_energy_meV_per_atom": 37.8, "vibrational_free_energy_meV_per_atom": {"50 K": 37, "100 K": 32, "200 K": 12, "298 K": -18, "600 K": -152, "1000 K": -388}, "vibrational_entropy_J_per_K_mol_atoms": {"50 K": 4.7, "100 K": 12.9, "200 K": 25.2, "298 K": 33.7, "600 K": 50.1, "1000 K": 62.6}, "isochoric_heat_capacity_J_per_K_mol_atoms": {"50 K": 8.5, "100 K": 15.0, "200 K": 20.2, "298 K": 22.3, "600 K": 24.2, "1000 K": 24.7}, "isochoric_specific_heat_at_298_K_J_per_g_K": 0.278, "mean_on_site_force_constant_N_per_m": {"Dy": 206, "Cu": 38, "O": 198, "Se": 104}, "rms_displacement_along_one_axis_at_298_K_Å": {"Dy": 0.074, "Cu": 0.142, "O": 0.078, "Se": 0.095}, "rms_displacement_along_one_axis_at_0_K_Å": {"Dy": 0.031, "Cu": 0.058, "O": 0.052, "Se": 0.043}, "rms_displacement_by_axis_at_298_K_Å": {"Dy": {"c": 0.081, "perpendicular to c": 0.07}, "Cu": {"c": 0.142, "perpendicular to c": 0.142}, "O": {"c": 0.091, "perpendicular to c": 0.071}, "Se": {"c": 0.091, "perpendicular to c": 0.097}}}, "ground_state": {"method": "r²SCAN", "program": "our DFT code", "energy_above_hull_meV_per_atom": 10, "magnetic_order_without_4f_moments": "none"}, "notes_on_the_results": {"notes": ["The zone's boundary is listed only where a wave doubles the cell. The softest mode there has 80% of its kinetic energy on Dy, and moves the atoms mostly perpendicular to c."]}, "run_times": {"this_property": ["Our DFT code, r²SCAN single point, 9 runs (8 atoms, 256 k-points): 16 to 52 s each on 4 vCPUs (AMD EPYC), summing to 6.5 min.", "Our DFT code, r²SCAN single point, 37 runs: from 24 s (16 atoms, 128 k-points) to 86 s (32 atoms, 64 k-points) on 16 vCPUs, summing to 32 min.", "Our DFT code, r²SCAN DFPT permittivity and Born charges with their ground state (8 atoms, 100 k-points, 400-point k-mesh for the field's response in a reduced basis, 1,176-point k-mesh for the sum of the electric susceptibility): 2.8 min on 4 vCPUs (AMD EPYC).", "phonopy, phonon spectrum and thermal properties from given force constants (8 atoms): 2 s on 4 vCPUs (AMD EPYC).", "phonopy, phonon density of states from given force constants (8 atoms): 2 s on 4 vCPUs (AMD EPYC).", "phonopy, phonon dispersion from given force constants (8 atoms): 1 s on 4 vCPUs (AMD EPYC).", "Together these used 9.3 vCPU-hours."]}}